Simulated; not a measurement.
{"formula": "In2TeO6", "space_group": "P321", "property": "point defect", "of": {"defect": "Sn on In's site", "site": ["In", "3f", 0.7065, 0, 0.5]}, "method": {"name": "r²SCAN supercell at one k-point, searched from several starting structures in PBEsol, corrected for its size, and set against HSE06's band edges", "program": "VASP 6.6.1, with our DFT code for the band edges and the permittivity, and pydefect 0.10.1 for the correction"}, "notes": ["Charges from +1 to −1 were calculated, in a supercell of 81 atoms whose images lie 10.2 Å apart. There, at one mean-value k-point, away from Γ, VASP relaxed eleven defect structures with PBEsol, and then, with r²SCAN, the best at each charge that the defect held. A relaxation stops, often at its first step in the second functional, once it is predicted to gain under 4 meV more in the first or 8 meV in the second, and that gain is counted. One that runs out of steps may have up to 50 meV left. The size correction (after Kumagai and Oba) uses a static permittivity of 11.3 to 11.7 by axis. Of two sites it is on the one that is lowest at a charge of +1, by 0.32 eV in PBEsol. Its other charges were started only there, and on another site its levels may differ.", "The remaining notes are on the crystal's structure and ground state.", "The gap of an oxide of Zn, Cd, In or tetravalent Sn in r²SCAN is often half the real one."], "caution": "Some of these results are doubtful; see the notes after them.", "values": {"host_band_gap_eV": 3.09, "stable_charges": [1, 0], "transition_levels": [{"charges": "+1/0", "above_valence_band_eV": 3.06, "below_conduction_band_eV": 0.02, "kind": "shallow donor"}], "formation_energy_with_fermi_level_at_valence_band_top_eV": {"+1": -2.57, "0": 0.49}, "formation_energy_with_fermi_level_in_mid_gap_eV": -1.03, "growth_for_these_energies": {"favours_the_defect": "most", "chemical_potentials_from_elements_at_0_K_eV": {"Sn": -2.99, "In": -2.88}, "in_equilibrium_with": ["solid SnO₂ from the Materials Project", "solid SnTe₃O₈ from the Materials Project"]}}, "structure": {"cell": {"a": 8.923, "c": 4.845}, "sites": [["In", "3e", 0.3698, 0, 0], ["In", "3f", 0.7065, 0, 0.5], ["Te", "1a", 0, 0, 0], ["Te", "2d", "1/3", "2/3", 0.4913], ["O", "6g", 0.0864, 0.2059, 0.2194], ["O", "6g", 0.1285, 0.5887, 0.2677], ["O", "6g", 0.2206, 0.46, 0.7148]], "relaxed_in": "r²SCAN", "starting_structure": "a calculated one from the Materials Project"}, "ground_state": {"method": "r²SCAN", "program": "our DFT code", "energy_above_hull_meV_per_atom": 0, "magnetic_order": "none"}, "notes_on_the_results": {"notes": ["Aligned by the mean electrostatic potential, HSE06's valence-band top lies 0.82 eV below r²SCAN's, and its conduction-band bottom 0.24 eV above r²SCAN's, whose gap is 2.03 eV with the supercell's settings. These values leave out spin–orbit coupling, which hardly changes the ground state's gap. Unless it is said below, a deep level stays put while those edges move, so its depth changes by that edge's shift.", "The level (+1/0) is shallow: no deeper state of its electron was found by a search that began in PBEsol, and a hydrogen-like model with a calculated band mass of 0.24 free-electron masses binds it by roughly 0.025 eV.", "At a charge of +1, it has 6 O at 2.04 to 2.12 Å, where In had 6 O at 2.11 to 2.21 Å.", "At a charge of −1 the extra electrons spread widely from each of the search's usual starting structures that settled in PBEsol, whose conduction band lies too low. So four distorted starting structures were relaxed again at a k-point where that band lies 1.31 eV higher. None gave a settled structure with those electrons localised in the gap. A DX centre isn't ruled out.", "O₂ is taken as no richer than at 1000 K and 1 bar, and all else is at 0 K. With the Fermi level less than 2.57 eV above the valence-band top its energy is below zero, so it would form until it had pushed the Fermi level back.", "Only the nearest neighbours are listed, so longer bonds may be left out. HSE06 often makes so wide a gap too narrow, by a few tenths of an eV or, in the widest, by over 2 eV, so levels may lie further from one edge or both than is given, and one just inside the true gap may be missed. The edges' error also passes into the formation energies of charged states, and of those with a shallow or localised carrier.", "The remaining notes are on the crystal's structure and ground state.", "An estimate puts this formula's other structure higher. It rests on a stored DFT result in our DFT code's r²SCAN+rVV10, shifted by a fit to the scale of our DFT code's r²SCAN. Only the shift depends on a structure that a learned potential relaxed."], "on_the_method": {"known_error": "Twenty donors' levels were 0.15 eV from measured ones on average, but the seven deeper than 0.1 eV were 0.4 off and the worst 1.4; formation energies were 0.5 eV off for Schottky and Frenkel pairs, nearly all in halides, and a like calculation of neutral oxygen vacancies was 0.8 eV off."}}, "run_times": {"this_property": ["Our DFT code, r²SCAN single point (27 atoms, 36 k-points): 20 s on 4 vCPUs (Intel Xeon 6975P-C).", "Our DFT code, HSE06 single point with band energies (27 atoms, 36 k-points, bands at 1 k-point): 66 s on 16 vCPUs (AMD EPYC).", "Our DFT code, r²SCAN single point with band energies (27 atoms, 72 k-points, bands at 4 k-points): 27 s on 4 vCPUs (Intel Xeon 6975P-C).", "Our DFT code, r²SCAN DFPT Γ-point phonons, permittivity and Born charges with their ground state (27 atoms, 45 k-points, further k-points of its own for the field's response): 2.2 min on 16 vCPUs (AMD EPYC).", "pydefect, finite-size charge corrections, 12 runs: 2 to 3 s each on 4 vCPUs, summing to 31 s.", "Its runs, timed or not, include those on the perfect crystal, and any on an element, but not those behind its hull of competing phases."]}}